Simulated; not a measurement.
{"fragment": "MoO2F2", "formula": "MoO2F2", "face": "Mo(110)", "about": "Part of a network of reactions for the thermal atomic layer deposition of Mo on itself. The slab was cut from the crystal at rev-vdW-DF2's lattice (a = 3.149 Å), and is 6.7 Å thick, with its lowest 50% of atoms held. In rev-vdW-DF2's tests of this slab with Cl, CO and an adatom, a finer k-mesh than the energies' moved an energy of adsorption by up to 0.03 eV (1.5%), a wider cell (where the site was the same) by 0.02 eV (0.8%), and more held layers by 0.02 eV (0.9%), where the percentages are of those energies' mean size. ", "method": "Plane-wave PAW DFT. rev-vdW-DF2 made the structures and vibrations, from starts that learned potentials proposed, and r²SCAN+rVV10, optB88-vdW and RPBE are single points on those structures. optB88-vdW is close kin to rev-vdW-DF2, so their agreement shows little, and RPBE has no dispersion, so it binds large fragments too weakly. A star marks what is adsorbed. Each fragment is alone in its cell on a clean face, where a film that grows is crowded and rough. Energies are electronic, with no zero-point energy unless they say so. The slab is Mo64, with its lowest 32 atoms held, in a cell of 1.12 nm² by 22.5 Å, with a dipole correction. Its k-mesh is 2×2 shifted for structures and 3×3 for energies, which are extrapolated from a Gaussian smearing of 0.2 eV. Each energy had a search for lower electronic states. rev-vdW-DF2's also tested for a magnet, and the other methods have spin only where it found one. Free molecules and solids were relaxed in rev-vdW-DF2 too, in cells and meshes of their own, and each method has one cutoff for them and the slab. Atoms count as bonded within 1.22 times the sum of their covalent radii plus 0.1 Å, and hollows of different stacking aren't told apart. Wavenumbers are with the slab held still, so by the reduced mass the stretch of a bond to one of its atoms is too low, by up to about half where that atom is much the lighter.", "search": "The learned potential PET-MAD relaxed 112 starts, which were made by bringing the free molecule down onto the face, and as that could put its centre on the slab, 72 more that were docked. It then tried 96 changes to the lowest. Another learned potential relaxed 144 more starts. DFT relaxed 5 of the proposed structures.", "known_errors": ["Against 9 binding energies of H, O and small molecules on Ru, Rh and Ir, derived from measurements, the mean absolute error was 0.33 eV (29% of the mean size) in rev-vdW-DF2, 0.49 (43%) in r²SCAN+rVV10, 0.33 (29%) in optB88-vdW and 0.29 (25%) in RPBE. In rev-vdW-DF2, all of them were too strong. RPBE's error is mostly that of NH₃ and two alkanes, which it binds too weakly or not at all. In rev-vdW-DF2, 7 differences between them of over 0.2 eV (0.61 on average) were 25% off, and 100% had the right sign. So rev-vdW-DF2 missed our pass mark (0.2 eV and 25%, with differences under 50% off and 85% right in sign). Trends between faces are barely tested. No measured case had a halogen, a precursor or a large ligand, or was on Mo or a compound.", "In all 26 whole reactions that were checked against tabulated enthalpies (of metal halides, carbonyls and RuO₄), all four methods put the way from the gaseous precursor to the film too far uphill, by a mean 1.6 to 1.9 eV a molecule (47% to 57% of the mean size). Their spread doesn't show this error, and how it's shared among the steps is unknown.", "A random 75 early fragments were searched again, about three times as hard and from another seed. In rev-vdW-DF2 that found a state over 0.1 eV lower (3% of a mean formation energy) in 6 of them, by at most 0.8 eV. The larger ones among them had had about 50 to 65 starts on PET-MAD, where later ones have 112."], "first_starts_that_became_something_else_on_PET-MAD": {"MoOF2* + O*": 26, "MoO2F* + F*": 10, "MoF2* + 2 O*": 1}, "adsorption_energy_eV": {"reaction": "MoO2F2(g) → MoO2F2*", "rev-vdW-DF2": -4.05, "r²SCAN+rVV10": -4.54, "optB88-vdW": -4.08, "RPBE": -2.51, "range": "2.03 eV, 53% of their mean size (0.49 eV without RPBE)", "signs": "agree"}, "formation_energy_eV": {"reaction": "Mo(solid) + 2 HF(g) + 2 H2O(g) → MoO2F2* + 3 H2(g)", "rev-vdW-DF2": -4.48, "r²SCAN+rVV10": -4.78, "optB88-vdW": -4.87, "RPBE": -3.23, "range": "1.64 eV, 38% of their mean size (0.39 eV without RPBE)", "signs": "agree"}, "desorption": {"about": "Whole, by detailed balance with an ideal gas, assuming that every collision sticks with no barrier, on 15 sites a nm². It may react sooner. The adsorbate's atoms vibrate harmonically on a rigid slab, with imaginary modes and those under 50 cm⁻¹ raised to that, which understates the entropy of what is loosely bound.", "°C": [200, 300, 400], "rev-vdW-DF2_zero_point_change_on_adsorbing_eV": -0.0, "free_energy_of_adsorption_at_10_Pa_eV": {"rev-vdW-DF2": [-2.68, -2.41, -2.13], "r²SCAN+rVV10": [-3.17, -2.89, -2.62], "optB88-vdW": [-2.71, -2.43, -2.16], "RPBE": [-1.14, -0.86, -0.58]}, "log10_rate_constant_per_s": {"rev-vdW-DF2": [-24.8, -17.4, -12.2], "r²SCAN+rVV10": [-30.0, -21.7, -15.9], "optB88-vdW": [-25.1, -17.6, -12.4], "RPBE": [-8.3, -3.8, -0.7], "range": [21.7, 17.9, 15.2], "range_without_RPBE": [5.2, 4.3, 3.7]}}, "in_rev-vdW-DF2": {"bonded": "Mo to 4 Mo; O to 3 Mo (×2)", "bonds_to_the_slab_Å": {"Mo1–Mo(s)": [2.56, 2.61, 3.03, 3.03], "O4–Mo(s)": [2.1, 2.12, 2.19], "O5–Mo(s)": [2.1, 2.12, 2.19]}, "own_bonds_Å": {"Mo1–F2": 1.89, "Mo1–F3": 1.89, "Mo1–O4": 2.12, "Mo1–O5": 2.12}, "bader_charge_e": -1.96, "bader_charges_e": {"Mo1": 1.5, "F2": -0.62, "F3": -0.62, "O4": -1.11, "O5": -1.11}, "work_function_eV": {"clean": 4.84, "with_it": 5.49}, "d_band_centre_of_the_bonded_atoms_when_clean_eV": -0.21, "largest_move_of_a_slab_atom_Å": 0.13, "wavenumbers_cm-1": "70 91 102 139 177 204 233 328 335 376 390 474 486 593 614", "poses_and_their_eV_above_it_on_the_structures_mesh": [["Mo to 4 Mo; O to 3 Mo (×2)", 0.0], ["Mo to 4 Mo; O to 3 Mo; O to 2 Mo", 0.18], ["Mo to 4 Mo; F to 1 Mo; O to 3 Mo; O to 2 Mo", 0.24], ["Mo to 4 Mo; F to 1 Mo; O to 2 Mo; O to 3 Mo", 0.24]], "structure_Å": "Mo1 0.00 0.00 2.06; F2 1.49 -0.22 3.19; F3 -0.70 1.34 3.20; O4 0.43 -1.96 1.38; O5 -1.99 -0.24 1.38; Mo(s) -1.82 1.43 0.10; Mo(s) -0.86 -1.21 -0.09; Mo(s) 0.94 1.33 0.08; Mo(s) 1.95 -1.24 0.10; Mo(s) 0.13 -3.71 0.09; Mo(s) -3.54 -1.11 0.09"}, "run_times": ["a search for a fragment's poses with the learned potential PET-MAD (69 atoms): 888 s on 16 vCPUs (AMD EPYC).", "relaxations with a learned potential, and not DFT (69 atoms): 29 s on one shared H100.", "rev-vdW-DF2 relaxation of a slab, 6 runs (64 to 69 atoms): 29 to 219 s each on 16 vCPUs (AMD EPYC).", "rev-vdW-DF2 single point on a slab, with a search for lower electronic states, 3 runs (64 to 69 atoms): 19 to 421 s each on 16 vCPUs (AMD EPYC).", "r²SCAN+rVV10 single point on a slab, with a search for lower electronic states, 2 runs (64 to 69 atoms): 123 to 150 s each on 16 vCPUs (AMD EPYC).", "optB88-vdW single point on a slab, with a search for lower electronic states, 2 runs (64 to 69 atoms): 37 to 53 s each on 16 vCPUs (AMD EPYC).", "RPBE single point on a slab, with a search for lower electronic states, 2 runs (64 to 69 atoms): 32 to 45 s each on 16 vCPUs (AMD EPYC).", "rev-vdW-DF2 force constants of an adsorbate by finite differences in the DFT code (69 atoms): 403 s on 16 vCPUs (AMD EPYC)."]}